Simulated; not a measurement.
{"formula": "Ca4Se3S", "space_group": "P4/mmm", "property": "spin–orbit splittings at the band edges", "method": {"name": "r²SCAN with spin–orbit coupling", "program": "dft", "known_error": "In our tests on 11 semiconductors with no atom heavier than tellurium, r²SCAN's split-off energies were typically 5% under the measured ones (in Carrier and Wei, arXiv:cond-mat/0403409), while its gaps are usually too narrow, and its spin splittings have had only one test against measurement (Sakano et al., arXiv:1205.3005)."}, "notes": ["The bands, and so the gap, were made self-consistent with spin–orbit coupling, with no atom moved.", "The crystal has an inversion, which with time reversal keeps every level twofold, so no band's spins are split.", "The remaining notes are on the crystal's structure and ground state.", "The gap in r²SCAN+rVV10 is typically 20 to 30% too narrow, by our tests."], "structure": {"cell": {"a": 4.139, "c": 11.698}, "sites": [["Ca", "1a", 0, 0, 0], ["Ca", "1b", 0, 0, 0.5], ["Ca", "2h", 0.5, 0.5, 0.2556], ["Se", "1c", 0.5, 0.5, 0], ["Se", "2g", 0, 0, 0.2518], ["S", "1d", 0.5, 0.5, 0.5]], "relaxed_in": "r²SCAN+rVV10", "starting_structure": "a calculated one from the Open Quantum Materials Database"}, "values": {"r²SCAN_gap_without_the_coupling_eV": 2.51, "r²SCAN_gap_with_the_coupling_eV": 2.39, "valence_top_at": "Γ", "conduction_bottom_at": "Γ", "valence_split_off_energy_eV": 0.35, "valence_spin_splitting_meV": 0, "valence_spin_splitting_coefficient_α_eV_Å": 0, "conduction_spin_splitting_meV": 0, "conduction_spin_splitting_coefficient_α_eV_Å": 0}, "ground_state": {"method": "r²SCAN+rVV10", "program": "dft", "energy_above_hull_meV_per_atom": 9, "magnetic_order": "none"}, "notes_on_the_results": {"notes": ["Without the coupling, the valence edge at Γ has three levels within 38 meV. With it, the second pair of levels there lies 35 meV lower than the first, and the third 370 meV lower. That fits one threefold level which the crystal field has split, with a split-off energy of 351 meV, though the levels' orbitals weren't examined.", "Without the coupling, the conduction edge isn't a threefold level that lies clear of the other bands, so it gets no split-off energy."]}, "run_times": {"this_property": ["r²SCAN single point, 2 runs (8 atoms): 9 s (50 k-points) and 10 s (196 k-points) on 4 vCPUs (AMD EPYC).", "r²SCAN single point with band energies, 2 runs (8 atoms, 50 k-points): 8 s (bands at 8 k-points) and 13 s (bands at 40 k-points) on 4 vCPUs (AMD EPYC).", "r²SCAN+SOC single point with band energies (8 atoms, 50 k-points, with a search for the band edges over many further k-points): 12 s on 16 vCPUs (AMD EPYC).", "Together these used 5.9 vCPU-minutes."]}}